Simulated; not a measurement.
{"formula": "CaZrS3", "space_group": "Pnma", "property": "point defect", "of": {"defect": "interstitial Ca"}, "method": {"name": "r²SCAN supercell at one k-point, searched from several starting structures in PBEsol, corrected for its size, and set against HSE06's band edges", "program": "VASP 6.6.1, with our DFT code for the band edges and the permittivity, and pydefect 0.10.1 for the correction"}, "notes": ["Charges from +2 to 0 were calculated, in a supercell of 60 atoms whose images lie 9.6 Å apart. There, at one mean-value k-point, away from Γ, VASP relaxed six defect structures with PBEsol, and then, with r²SCAN, the best at each charge that the defect held. A relaxation stops, often at its first step in the second functional, once it is predicted to gain under 4 meV more in the first or 8 meV in the second, and that gain is counted. One that runs out of steps may have up to 50 meV left. The size correction (after Kumagai and Oba) uses a static permittivity of 45 to 46 by axis.", "Only its likeliest places were calculated, so a lower one may have been missed. Only the nearest neighbours are listed, so longer bonds may be left out.", "The remaining notes are on the crystal's structure and ground state.", "The gap in r²SCAN is typically 20 to 30% too narrow, by our tests."], "caution": "Some of these results are doubtful; see the notes after them.", "values": {"host_band_gap_eV": 2.03, "stable_charges": [2, 1, 0], "further_charges_may_be_stable": true, "transition_levels": [{"charges": "+2/+1", "above_valence_band_eV": 2.01, "below_conduction_band_eV": 0.01, "kind": "shallow donor"}, {"charges": "+1/0", "above_valence_band_eV": 2.02, "below_conduction_band_eV": 0.0, "kind": "shallow donor"}], "formation_energy_with_fermi_level_at_valence_band_top_eV": {"+2": -0.58, "+1": 1.43, "0": 3.46}, "formation_energy_with_fermi_level_in_mid_gap_eV": 1.44, "growth_for_these_energies": {"favours_the_defect": "most", "chemical_potentials_from_elements_at_0_K_eV": {"Ca": -3.58}, "in_equilibrium_with": ["the phases into which the crystal would decompose, in its place", "solid ZrS₂ from the Materials Project", "solid CaZr₄S₈ (structure by analogy)"]}, "opposite_growth": {"chemical_potentials_from_elements_at_0_K_eV": {"Ca": -4.65}, "in_equilibrium_with": ["the phases into which the crystal would decompose, in its place", "solid ZrS₂ from the Materials Project", "solid Ca₆ZrS₈ from our own calculations", "solid ZrS₃ from the Materials Project"], "adds_to_formation_energy_eV": 1.07}}, "structure": {"cell": {"a": 7.056, "b": 9.623, "c": 6.556}, "sites": [["Ca", "4c", 0.0921, 0.25, 0.4671], ["Zr", "4a", 0, 0, 0], ["S", "4c", 0.4648, 0.25, 0.6253], ["S", "8d", 0.1904, 0.5635, 0.683]], "relaxed_in": "r²SCAN", "starting_structure": "a calculated one from the Materials Project"}, "ground_state": {"method": "r²SCAN", "program": "our DFT code", "energy_above_hull_meV_per_atom": 29, "magnetic_order": "none"}, "notes_on_the_results": {"notes": ["Aligned by the mean electrostatic potential, HSE06's valence-band top lies 0.33 eV below r²SCAN's, and its conduction-band bottom 0.15 eV above r²SCAN's, whose gap is 1.55 eV with the supercell's settings. Unless it is said below, a deep level stays put while those edges move, so its depth changes by that edge's shift.", "The level (+2/+1) is shallow: no deeper state of its electron was found by a search that began in PBEsol, and a hydrogen-like model with a calculated band mass of 0.53 free-electron masses binds it by roughly 0.014 eV. The level (+1/0) is shallow: no deeper state of its electron was found by a search that began in PBEsol, and a hydrogen-like model with a calculated band mass of 0.53 free-electron masses binds it by under 0.01 eV.", "At a charge of +2, it has 6 S at 2.57 to 3.13 Å and 1 Ca at 3.09 Å, and one Ca atom has moved 1.0 Å away from it.", "These energies put the crystal 29 meV per atom above its competing phases of other formulas, which is within the functional's error, so it is taken as level with them, which narrows the chemical potentials' range or fixes them. From its element at 0 K, whatever else that would form, it costs 3.58 eV less.", "No run was made at a negative charge, since the search stops where PBEsol shows no level of the defect's own for more electrons, so such a state isn't ruled out.", "With the Fermi level less than 0.29 eV above the valence-band top its energy is below zero, so it would form until it had pushed the Fermi level back."], "on_the_method": {"known_error": "This sort of defect wasn't checked systematically, but donors' levels deeper than 0.1 eV were 0.4 eV from measured ones on average, and anion vacancies' 0.6 eV; formation energies were 0.5 eV off for Schottky and Frenkel pairs, nearly all in halides, and a like calculation of neutral oxygen vacancies was 0.8 eV off."}}, "run_times": {"this_property": ["Our DFT code, r²SCAN single point (20 atoms, 24 k-points): 12 s on 4 vCPUs (AMD EPYC).", "Our DFT code, HSE06 single point with band energies (20 atoms, 24 k-points, bands at 5 k-points): 3.0 min on 16 vCPUs (AMD EPYC).", "Our DFT code, r²SCAN single point with band energies (20 atoms, 54 k-points, bands at 4 k-points): 20 s on 4 vCPUs (AMD EPYC).", "Our DFT code, r²SCAN DFPT Γ-point phonons, permittivity and Born charges with their ground state (20 atoms, 36 k-points, 210-point k-mesh for the density and further k-points of its own for the field's response): 2.6 min on 16 vCPUs (AMD EPYC).", "pydefect, finite-size charge corrections, 6 runs: 2 s each on 4 vCPUs (Intel Xeon), summing to 12 s.", "Its runs, timed or not, include those on the perfect crystal, and any on an element, but not those behind its hull of competing phases."]}}